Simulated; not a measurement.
{"formula": "Cs2K2OsO4", "space_group": "C2/m", "property": "a calculation that gave no result", "of": {"calculation": "magnetocrystalline anisotropy", "settings": {"functional": "r2SCAN", "self-consistent": false}}, "method": {"name": "magnetocrystalline anisotropy, for the crystal as relaxed in r²SCAN", "program": "dft"}, "notes": ["The remaining notes are on the crystal's structure and ground state.", "The magnetic orders were compared without spin–orbit coupling, which is strong on Os, and can change which is lowest.", "r²SCAN can choose the wrong magnetic order, or give one to a crystal that really has none."], "caution": "The crystal's structure or ground state is in some doubt; see the notes after the results.", "structure": {"cell": {"a": 9.341, "b": 6.444, "c": 6.76, "beta": 102.6}, "sites": [["Cs", "4i", 0.195, 0, 0.587], ["K", "4i", 0.3689, 0, 0.1086], ["Os", "2a", 0, 0, 0], ["O", "8j", 0.0909, 0.208, 0.1833]], "relaxed_in": "r²SCAN", "starting_structure": "a calculated one, made by putting other elements into a structure from the Materials Project or the Crystallography Open Database and relaxing it with the learned potential PET-OMat"}, "ground_state": {"method": "r²SCAN", "program": "dft", "energy_above_hull_meV_per_atom": 26, "magnetic_order": "antiferromagnetic"}, "notes_on_the_results": {"notes": ["The anisotropy is not settled, since second variation couldn't be solved, and self-consistent runs alone aren't made for an order of so low a symmetry. The finest k-mesh has 36 points, with a smearing of 0.05 eV.", "The remaining notes are on the crystal's structure and ground state.", "Without a U, the gap in r²SCAN of a compound with moments on an open d shell can be several times too narrow."]}, "run_times": {"this_calculation": ["r²SCAN single point with force-theorem magnetic anisotropy, stopped by an error (18 atoms, 36 k-points, spin-polarised): 45 s on 16 vCPUs (Intel Xeon).", "r²SCAN single point (18 atoms, 36 k-points, spin-polarised): 45 s on 4 vCPUs (Intel Xeon).", "pymatgen, Ewald sums of magnetic dipoles: 1 s on 4 vCPUs (AMD EPYC).", "Together these used 15 vCPU-minutes."]}}